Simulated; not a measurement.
{"formula": "AlSe", "space_group": "P6_3mc", "property": "band gap under pressure", "method": {"name": "r²SCAN+rVV10, from cells of slightly less and more volume with the shape and atoms relaxed, at 0 K", "program": "dft", "known_error": "In our tests of r²SCAN on nine mostly stiff crystals without moments, the gap's dE/d ln V was on average 1.0 eV from the measured one and its dE/dP 7 meV per GPa, though a soft crystal's error per GPa can be many times that."}, "notes": ["Its molecules, chains or layers are only weakly bound to one another, so the modulus, and any slope per GPa, is rough.", "The remaining notes are on the crystal's structure and ground state.", "The gap in r²SCAN+rVV10 is typically 20 to 30% too narrow, by our tests."], "caution": "Some of these results are doubtful; see the notes after them.", "structure": {"cell": {"a": 3.746, "c": 32.928}, "sites": [["Al", "2a", 0, 0, 0], ["Al", "2a", 0, 0, 0.0783], ["Al", "2b", "1/3", "2/3", 0.2503], ["Al", "2b", "1/3", "2/3", 0.3286], ["Se", "2a", 0, 0, 0.2155], ["Se", "2a", 0, 0, 0.3634], ["Se", "2b", "1/3", "2/3", 0.1131], ["Se", "2b", "1/3", "2/3", 0.9652]], "relaxed_in": "r²SCAN+rVV10", "starting_structure": "a guess, made by putting other elements into another crystal's structure, and relaxing or resizing it with learned potentials"}, "values": {"gap_slope_with_pressure_meV_per_GPa": -175, "gap_slope_with_log_volume_eV": 4.56, "least_direct_gap_slope_with_log_volume_eV": -0.08, "hydrostatic_bulk_modulus_GPa": 26.0}, "ground_state": {"method": "r²SCAN+rVV10", "program": "dft", "energy_above_hull_meV_per_atom": 11, "band_gap_eV": 1.46, "magnetic_order": "none"}, "notes_on_the_results": {"notes": ["With 2% less and more volume (steps of 0.02 in ln V), and the shape and atoms relaxed, the pressure changes by +0.58 and −0.46 GPa, which is a bulk modulus of 26.0 GPa. Each 1% of volume changes a by 0.15% and c by 0.69%.", "The r²SCAN+rVV10 gap changes by −95 meV when squeezed and by +88 meV when stretched, so dE/d ln V is 4.56 eV and dE/dP is −175.2 meV per GPa.", "The least direct gap changes by +1 meV when squeezed and by −2 meV when stretched, so its dE/d ln V is −0.08 eV and its dE/dP is 2.9 meV per GPa.", "A slope of under 1 eV in the volume is within the method's error, so even its sign is unsure.", "The remaining notes are on the crystal's structure and ground state.", "The crystal's relaxation moved far from the starting structure."]}, "run_times": {"this_property": ["r²SCAN+rVV10 relaxation in a fixed cell, 7 runs (16 atoms, 200 k-points): from 12 s (1 step) to 28 s (4 steps) on 16 vCPUs (AMD EPYC), summing to 2.2 min.", "r²SCAN+rVV10 single point with band energies, 2 runs (16 atoms, 36 k-points, bands at 19 k-points): 19 to 20 s each on 4 vCPUs (AMD EPYC).", "r²SCAN+rVV10 single point with band energies (16 atoms, 36 k-points, bands at 19 k-points): 8 s on 16 vCPUs (AMD EPYC).", "Together these used 40 vCPU-minutes."]}}